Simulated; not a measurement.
{"material": "amorphous Ge₄₆Se₅₄", "family": "infrared chalcogenide glasses", "design": {"base": "Se", "second": "Ge", "second_percent": 46, "third": null, "third_percent": 0, "fourth": null, "fourth_percent": 0}, "nominal_atomic_percent": {"Ge": 46.0, "Se": 54.0}, "method": "One cell of this glass, which learned potentials quenched from the melt and DFT then relaxed. One cell's values scatter about the glass's. The melts were cooled under a load, which was chosen to bring six trial glasses near their measured densities. So fast a quench leaves more disorder than a real glass has, and the composition may really crystallise or unmix. VASP then calculated the cells in r²SCAN+rVV10 at one k-point, without spin. A cell counts as relaxed if no force is over 0.15 eV/Å. A learned potential proposes how the ions follow a strain or a field, and directions in which it slides are pinned. That can leave one cell's modulus a fifth too high. The moduli are Voigt's averages, an upper bound. Neighbours are counted within 0.4 Å of the sum of their covalent radii but not across four-membered rings, and their means are over the atoms. The mean bond length averages each kind of bond's median. The formation energy is from the elements' crystals and molecules, whose runs had their own cutoff and k-meshes, with no correction. The electrons' responses are plain r²SCAN's. The spectrum is of independent electrons on a finer mesh, with the empty bands raised by HSE06's shift. Tauc's line is fitted where α is 100,000 to 400,000 per cm. The index is at 1550 nm, from that spectrum alone. The index leaves out the defects' absorption, below the Tauc gap or under 0.25 eV in r²SCAN. A nearly gapless cell's index can be a fifth from the others'.", "check_against_measurements": {"summary": "Against measurements on chalcogenide films and glasses, this method's mean error, and its root-mean-square error in a change, were: density 3% low and 4% (32 cases, and 1 with no value); Young's modulus 14% low and 20% (32 cases); index 7% high and 11% (18 cases); dielectric constant κ 4% high and 24% (8 cases, and 2 with no value); Tauc gap 22% low and 29% (27 cases). Over amorphous materials of all sorts, they were 1% high and 2% for 50 bond lengths, and 1% high and 13% for 53 coordination numbers. Between like materials the Tauc gap did no better than predicting no change. There were too few cases to judge dielectric constant κ. No formation energy or thermal conductivity was compared.", "properties": {"density": {"bar": "met", "least_change_taken_as_resolved": "10%"}, "Young's modulus": {"bar": "missed, with an error in a change of 20%, against a bar of 13% and 44% for predicting no change", "least_change_taken_as_resolved": "22%"}, "refractive index": {"bar": "missed, with an error in a change of 11%, against a bar of 3.5% and 22% for predicting no change", "least_change_taken_as_resolved": "13%"}, "mean bond length": {"bar": "missed, with an error in a change of 2.7% among films, against a bar of 2% and 22% for predicting no change", "least_change_taken_as_resolved": "4%"}, "mean coordination number": {"bar": "missed, with an error in a change of 13% (15% among films), against a bar of 10% and 69% for predicting no change", "least_change_taken_as_resolved": "17%"}}, "failed": {"Tauc gap, between like materials": "an error in a change of 29%, against a bar of 9% and 24% for predicting no change"}}, "atoms_in_the_cell": {"Ge": 46, "Se": 54}, "density_g_per_cm3": 4.629, "youngs_modulus_gpa": 25.293, "mean_coordination": 2.92, "mean_bond_length_angstrom": 2.476, "formation_energy_ev_per_atom": -0.142, "static_dielectric_constant": 18.358, "refractive_index": 3.263, "tauc_gap_ev": 0.766, "bulk_modulus_gpa": 17.885, "shear_modulus_gpa": 10.003, "electronic_dielectric_constant": 9.658, "hse06_gap_between_levels_at_gamma_ev": 0.973, "failures": [], "structure_from_the_learned_potential": {"cubic_cell_side_angstrom": 13.865, "positions_angstrom": {"Ge": [[12.708, 4.371, 5.167], [4.706, 6.615, 2.345], [11.082, 10.307, 6.387], [6.444, 0.951, 12.174], [0.951, 4.602, 12.279], [9.394, 6.522, 5.691], [2.116, 7.964, 10.504], [12.045, 3.937, 9.74], [3.501, 5.36, 13.143], [11.535, 12.233, 2.647], [4.467, 12.584, 0.837], [7.061, 3.43, 9.946], [3.046, 0.797, 12.96], [8.888, 11.361, 2.095], [2.666, 6.171, 6.106], [13.467, 9.869, 12.528], [1.946, 2.365, 9.137], [9.349, 6.399, 9.555], [11.567, 6.661, 12.499], [5.162, 2.781, 1.268], [5.565, 11.043, 7.468], [10.36, 13.712, 8.088], [1.483, 9.198, 7.138], [4.531, 3.671, 4.92], [6.797, 11.96, 9.473], [3.368, 11.617, 8.535], [1.306, 0.029, 2.37], [5.736, 6.709, 9.794], [13.397, 5.791, 8.566], [6.346, 11.07, 1.867], [9.747, 13.128, 5.757], [0.258, 13.522, 10.724], [7.468, 11.1, 12.572], [11.903, 1.426, 9.321], [10.356, 9.502, 0.983], [5.913, 5.055, 6.447], [7.51, 4.935, 3.305], [6.165, 8.454, 7.925], [10.215, 2.069, 3.531], [11.096, 6.711, 2.673], [3.084, 10.642, 3.384], [4.862, 0.762, 7.22], [13.63, 1.529, 3.907], [0.201, 10.903, 10.222], [8.178, 0.096, 9.147], [0.915, 11.102, 0.461]], "Se": [[2.647, 10.779, 10.675], [2.845, 2.463, 0.97], [1.549, 5.371, 9.991], [7.644, 6.167, 11.184], [5.78, 4.958, 0.518], [8.735, 11.011, 5.768], [1.254, 2.184, 11.562], [13.692, 7.516, 13.125], [13.572, 3.917, 3.051], [6.69, 1.04, 0.654], [8.559, 0.469, 4.075], [8.195, 4.382, 5.829], [8.769, 7.442, 3.608], [8.267, 10.354, 10.46], [11.838, 0.187, 11.34], [0.892, 13.499, 13.79], [7.01, 1.773, 7.807], [11.975, 12.479, 5.085], [6.525, 9.435, 0.035], [8.824, 12.59, 13.793], [5.081, 2.639, 11.349], [13.637, 8.904, 8.746], [3.232, 2.135, 6.154], [9.811, 7.146, 0.196], [9.893, 4.276, 8.705], [1.727, 11.514, 6.778], [11.156, 2.603, 5.683], [2.701, 6.906, 0.947], [4.392, 7.322, 11.69], [3.098, 5.03, 3.668], [3.634, 0.146, 9.175], [5.028, 4.598, 8.657], [11.082, 7.713, 10.429], [8.6, 1.21, 11.226], [1.289, 7.979, 5.138], [9.425, 3.82, 2.185], [3.322, 8.131, 8.268], [0.564, 4.247, 6.811], [5.621, 12.525, 11.636], [3.154, 10.359, 0.734], [12.051, 9.029, 2.561], [11.308, 10.687, 12.951], [11.798, 6.573, 5.582], [5.978, 2.437, 3.52], [11.87, 0.955, 2.16], [5.522, 12.879, 5.857], [11.21, 11.563, 8.555], [8.846, 7.876, 7.678], [11.842, 4.271, 12.191], [5.403, 9.858, 3.676], [0.206, 11.621, 2.756], [3.554, 13.226, 3.073], [5.624, 7.285, 5.789], [0.133, 0.689, 8.357]]}}, "structure_relaxed_by_dft": {"cubic_cell_side_angstrom": 13.973, "positions_angstrom": {"Ge": [[12.65, 4.509, 5.103], [4.746, 6.609, 2.429], [11.131, 10.382, 6.584], [6.473, 1.041, 12.235], [0.98, 4.516, 12.314], [9.005, 7.183, 5.442], [2.126, 7.95, 10.603], [12.194, 4.01, 9.71], [3.564, 5.268, 13.307], [11.606, 12.177, 2.699], [4.368, 12.634, 1.002], [7.083, 3.507, 9.993], [3.214, 0.532, 13.233], [8.85, 11.372, 2.083], [2.494, 6.084, 6.164], [13.562, 9.978, 12.643], [1.978, 2.284, 9.171], [9.452, 6.436, 9.795], [11.882, 6.712, 12.564], [5.21, 2.751, 1.37], [5.722, 11.114, 7.464], [10.425, 13.874, 8.142], [1.568, 9.222, 7.227], [4.657, 3.779, 4.973], [6.917, 12.084, 9.508], [3.51, 11.711, 8.569], [1.243, 0.016, 2.494], [5.916, 6.755, 9.942], [13.471, 5.917, 8.548], [6.331, 11.146, 1.802], [9.785, 13.175, 5.842], [0.191, 13.656, 10.965], [7.513, 11.343, 12.674], [12.054, 1.471, 9.327], [10.335, 9.495, 0.872], [6.093, 5.224, 6.428], [7.557, 4.99, 3.254], [6.491, 8.559, 8.235], [10.255, 2.021, 3.576], [11.095, 6.702, 2.625], [3.106, 10.588, 3.504], [4.943, 0.831, 7.239], [13.66, 1.567, 4.017], [0.246, 11.037, 10.328], [8.232, 0.179, 9.211], [0.87, 11.214, 0.488]], "Se": [[2.695, 10.964, 10.708], [2.918, 2.355, 0.989], [1.475, 5.443, 10.023], [7.749, 6.096, 11.416], [5.873, 4.926, 0.644], [8.738, 11.06, 5.988], [1.408, 2.135, 11.616], [13.907, 7.66, 13.347], [13.623, 3.897, 3.052], [6.684, 1.012, 0.632], [8.606, 0.418, 4.176], [8.351, 4.693, 5.828], [8.599, 7.275, 2.898], [8.444, 10.601, 10.639], [11.879, 0.372, 11.439], [0.931, 13.625, 13.953], [7.061, 1.864, 7.823], [12.001, 12.478, 5.175], [6.427, 9.632, 13.826], [8.893, 12.728, 0.018], [5.109, 2.729, 11.414], [13.742, 9.08, 8.75], [3.332, 2.281, 6.252], [10.02, 7.126, 13.957], [9.96, 4.314, 8.851], [1.935, 11.521, 6.737], [11.23, 2.622, 5.69], [2.783, 6.891, 0.95], [4.403, 7.251, 11.728], [3.092, 5.017, 3.721], [3.724, 0.171, 9.188], [5.169, 4.749, 8.634], [11.361, 7.647, 10.463], [8.648, 1.285, 11.304], [1.268, 8.01, 5.22], [9.459, 3.714, 2.193], [3.326, 8.13, 8.381], [0.452, 4.301, 6.726], [5.697, 12.731, 11.631], [3.082, 10.42, 0.78], [11.946, 9.091, 2.597], [11.362, 10.753, 13.005], [11.618, 6.626, 5.353], [5.955, 2.326, 3.611], [11.936, 0.881, 2.266], [5.591, 13.049, 5.89], [11.32, 11.758, 8.693], [8.926, 8.058, 8.175], [12.248, 4.297, 12.235], [5.453, 9.842, 3.608], [0.19, 11.7, 2.794], [3.465, 13.241, 3.236], [5.896, 7.519, 5.994], [0.182, 0.539, 8.501]]}}, "run_times": ["melt and quench on a learned NEP in LAMMPS, and an anneal on PET-MAD-S 1.6, 6 runs (100 atoms): 756 to 1,267 s each on 4 vCPUs (AMD EPYC, Intel Xeon).", "r²SCAN+rVV10 relaxation in VASP, 6 runs (100 atoms): 321 to 1,048 s each on 16 vCPUs (AMD EPYC, Intel Xeon).", "r²SCAN response to a field in VASP, 4 runs (100 atoms): 1,077 to 2,839 s each on 16 vCPUs (AMD EPYC, Intel Xeon).", "r²SCAN+rVV10 force constants in VASP, 4 runs (100 atoms): 495 to 800 s each on 16 vCPUs (AMD EPYC).", "r²SCAN+rVV10 elastic constants in VASP, 6 runs (100 atoms): 774 to 1,300 s each on 16 vCPUs (AMD EPYC, Intel Xeon).", "HSE06 levels in VASP, 4 runs (100 atoms): 120 to 231 s each on 16 vCPUs (AMD EPYC, Intel Xeon).", "r²SCAN optical spectrum in VASP, 4 runs (100 atoms): 420 to 1,286 s each on 16 vCPUs (AMD EPYC, Intel Xeon)."]}